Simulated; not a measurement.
{"formula": "In2O3", "space_group": "C2/m", "property": "effective masses", "method": {"name": "r²SCAN without spin–orbit coupling or phonons, as the bare bands' conductivity masses, averaged over each edge's carriers at 300 K", "program": "The DFT code and BoltzTraP2 26.3.1", "known_error": "We have no test on bands as narrow as its holes', whose masses depend strongly on the functional, and whose real carriers often hop as small polarons, while in our tests the electrons' masses of 12 semiconductors were 8% off HSE06's."}, "notes": ["A carrier's mass is the harmonic mean over directions.", "The distance to the next band is the least at one k-point, among the states within 0.1 eV of the edge.", "Coordinates of k are in the reciprocal axes of the conventional cell.", "The remaining notes are on the crystal's structure and ground state.", "The gap of an oxide of Zn, Cd, In or tetravalent Sn in r²SCAN is often half the real one."], "caution": "The crystal's structure or ground state is in some doubt; see the notes after the results.", "values": {"electron_mass_mₑ": 0.2, "electron_masses_by_direction_mₑ": {"along b": 0.21, "across that direction": 0.19}, "electron_density_of_states_mass_mₑ": 0.19, "effective_density_of_conduction_states_at_300_K_per_cm3": 2.1e+18, "conduction_bottom_at": "Γ", "distance_to_the_next_conduction_band_eV": 3.64, "hole_mass_mₑ": 4.9, "hole_masses_by_direction_mₑ": {"at 4° from [10−1]": 3.2, "at 28° from [101]": 6.0, "along b": 7.3}, "hole_density_of_states_mass_mₑ": 9.1, "effective_density_of_valence_states_at_300_K_per_cm3": 6.9e+20, "valence_top_at": "zone-boundary point k = (1, 0, −0.5)", "distance_to_the_next_valence_band_eV": 0.01}, "measured": ["Measured on In2O3 (Ia-3): electron mass 0.3 m_e (crystalline).", "Measured on In2O3 (cubic, Ia-3): electron mass 0.3 m_e.", "Measured on In2O3 (Ia-3): electron mass 0.3 m_e (density-of-states)."], "structure": {"cell": {"a": 12.125, "b": 3.305, "c": 6.862, "beta": 106.33}, "sites": [["In", "4i", 0.1332, 0, 0.3245], ["In", "4i", 0.3512, 0, 0.173], ["O", "4i", 0.16, 0, 0.0326], ["O", "4i", 0.2069, 0, 0.6443], ["O", "4i", 0.473, 0, 0.7031]], "relaxed_in": "r²SCAN", "starting_structure": "a calculated one from the Alexandria database"}, "ground_state": {"method": "r²SCAN", "program": "dft", "energy_above_hull_meV_per_atom": 87, "magnetic_order": "none"}, "notes_on_the_results": {"notes": ["The remaining notes are on the crystal's structure and ground state.", "The crystal lies 87 meV per atom above another structure of this formula, a measured one (COD 2310009) in space group Ia-3."]}, "run_times": {"this_property": ["r²SCAN single point with band energies (10 atoms, 80 k-points, bands at 128 k-points): 14 s on 4 vCPUs (AMD EPYC).", "r²SCAN single point with band energies, 4 runs (10 atoms, 80 k-points): from 7 s (bands at 267 k-points) to 12 s (bands at 320 k-points) on 16 vCPUs (AMD EPYC), summing to 35 s.", "BoltzTraP2, band interpolation and Boltzmann transport (10 atoms, 6 bands, 654 irreducible k-points): 13 s on 4 vCPUs (AMD EPYC).", "Together these used 11 vCPU-minutes."]}}